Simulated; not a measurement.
{"formula": "Fe4(P4O13)(PO4)(P2O7)", "space_group": "P-1", "property": "magnetic ground state among collinear orders", "method": {"name": "r²SCAN+U (U = 2.5 eV on Fe)", "program": "dft", "known_error": "On oxides and halides with a U in our tests, it told rightly whether a magnet has a net moment or is an antiferromagnet in 158 of 184, missed measured ordered moments by 0.3 μB on average, and gave an order to 10 of 11 that really have none. Its competing phases and elements may have used any of our builds. Put on one zero, their energies agreed within 0.13 meV per atom in nine of ten, but about one magnetic run in fifty ended in another state."}, "notes": ["The moments are spins alone, and a site's is that within a sphere whose radius is about 0.4 of its atom's shortest bond.", "A label such as Fe1 counts that element's sites, in the structure's order.", "In our tests on oxides, the gap in r²SCAN with a U missed measured ones by 0.5 eV on average, and was about as often too wide as too narrow."], "caution": "Some of these results are doubtful; see the notes after them.", "values": {"magnetic_order": "ferrimagnetic", "kind_of_order_is_decided_in_this_method": false, "net_moment_μB_per_formula_unit": 5.0, "magnetisation_T": 0.13, "site_moments_μB": {"Fe1": -3.97, "Fe2": [4.02, -4.02], "Fe3": 4.03, "Fe4": 4.0, "O1": [0.07, -0.07], "O2": [0.02, -0.09], "O3": -0.08, "O4": -0.09, "O5": [0.0, -0.08], "O6": [0.01, -0.01], "O7": [0.12, -0.45], "O8": -0.06, "O9": [-0.06, -0.17], "O10": [0.08, -0.08], "O13": [0.19, 0.07], "O14": [0.17, 0.12], "O16": 0.06, "O17": 0.09, "O19": [0.09, 0.01], "O20": [0.22, 0.1], "O21": 0.09, "O22": 0.05, "O23": 0.09, "O24": [0.17, 0.11]}, "list_of_orders": [{"order": "spins opposed in all of the Fe1–Fe2 pairs at 3.29 Å, all of the Fe3–Fe3 pairs at 3.35 Å and none of the Fe1–Fe2 pairs at 4.96 Å", "energy_meV_per_magnetic_atom": -11.8}, {"order": "spins opposed in all of the Fe1–Fe2 pairs at 3.29 Å, none of the Fe3–Fe3 pairs at 3.35 Å and all of the Fe1–Fe2 pairs at 4.96 Å", "energy_meV_per_magnetic_atom": -10.7}, {"order": "spins opposed in none of the Fe1–Fe2 pairs at 3.29 Å, none of the Fe3–Fe3 pairs at 3.35 Å and all of the Fe1–Fe2 pairs at 4.96 Å", "energy_meV_per_magnetic_atom": -10.0}, {"order": "parallel spins", "energy_meV_per_magnetic_atom": 0}, {"order": "the ground state's order (spins opposed in half of the Fe1–Fe2 pairs at 3.29 Å, none of the Fe3–Fe3 pairs at 3.35 Å and half of the Fe1–Fe2 pairs at 4.96 Å)", "energy_meV_per_magnetic_atom": 4.5}]}, "structure": {"cell": {"a": 10.224, "b": 10.208, "c": 10.637, "alpha": 108.47, "beta": 111.65, "gamma": 104.99}, "sites": [["Fe", "2i", -0.0009, 0.4046, 0.2373], ["Fe", "2i", 0.0138, 0.168, 0.3864], ["Fe", "2i", 0.4861, 0.3268, 0.9124], ["Fe", "2i", 0.5011, 0.1206, 0.4234], ["P", "2i", 0.2284, 0.6772, 0.615], ["P", "2i", 0.2426, 0.4653, 0.7416], ["P", "2i", 0.249, 0.1083, 0.9751], ["P", "2i", 0.2522, 0.0376, 0.5484], ["P", "2i", 0.2652, 0.2755, 0.2653], ["P", "2i", 0.3041, 0.5584, 0.2373], ["P", "2i", 0.3096, 0.8768, 0.0656], ["O", "2i", 0.1121, 0.0005, 0.8219], ["O", "2i", 0.118, 0.7152, 0.6742], ["O", "2i", 0.1289, 0.4843, 0.1634], ["O", "2i", 0.1326, 0.4946, 0.7984], ["O", "2i", 0.133, 0.2808, 0.2976], ["O", "2i", 0.1377, 0.7776, 0.9614], ["O", "2i", 0.1358, 0.8997, 0.5399], ["O", "2i", 0.1402, 0.5617, 0.4509], ["O", "2i", 0.1464, 0.0617, 0.4219], ["O", "2i", 0.165, 0.3245, 0.5924], ["O", "2i", 0.183, 0.1567, 0.0897], ["O", "2i", 0.3148, 0.6065, 0.7146], ["O", "2i", 0.338, 0.1722, 0.705], ["O", "2i", 0.3517, 0.9365, 0.2314], ["O", "2i", 0.3495, 0.0255, 0.0362], ["O", "2i", 0.3531, 0.253, 0.9924], ["O", "2i", 0.3565, 0.5738, 0.1264], ["O", "2i", 0.36, 0.4362, 0.2857], ["O", "2i", 0.3602, 0.8205, 0.6557], ["O", "2i", 0.3739, 1.0007, 0.5083], ["O", "2i", 0.3815, 0.7047, 0.3817], ["O", "2i", 0.3752, 0.2318, 0.3605], ["O", "2i", 0.3846, 0.4746, 0.8692], ["O", "2i", 0.4132, 0.8051, 0.0335]], "relaxed_in": "r²SCAN+U (U = 2.5 eV on Fe)", "starting_structure": "a calculated one from the Materials Project"}, "ground_state": {"method": "r²SCAN+U", "program": "dft", "energy_above_hull_meV_per_atom": 29}, "notes_on_the_results": {"notes": ["By their coarse meshes of k-points, the list's energies can be several meV off.", "The magnetic order is undecided, since the lowest states are too close to rank with confidence. One of them has a net moment of 9.0 μB per formula unit, and the values are for another. Spins are opposed in half of the Fe1–Fe2 pairs at 3.29 Å and in none of the Fe3–Fe3 pairs at 3.31 Å.", "This is the lowest state found from 52 collinear starts. The list's distances and energies, per Fe, are from rougher runs with fewer k-points, on the structure relaxed from parallel spins. With the two compared states relaxed and with the full k-points, this state lies 14.1 meV per Fe below parallel spins. The order that is lowest in the list has no final run to set against this one, so the pattern of the opposed spins is in doubt. The list leaves out further states, from −10.0 up.", "In its magnetic order, a distortion shifts atoms by up to 0.10 Å, which is averaged out in the structure that is given. Before that averaging, half of Fe2 has 6 O at 1.90 to 2.14 Å and half has 6 O at 1.92 to 2.18 Å; half of Fe3 has 6 O at 1.93 to 2.15 Å and half has 6 O at 1.92 to 2.15 Å; half of Fe1 has 6 O at 1.90 to 2.18 Å and half has 6 O at 1.90 to 2.15 Å.", "The electrons with a U may settle in several states, and this is the lowest that a search found in this cell."]}}